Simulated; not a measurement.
{"formula": "BaSr2Sc2O6", "space_group": "I4/mmm", "property": "Seebeck coefficient against doping and temperature", "of": {"carriers": "electrons"}, "method": {"name": "Boltzmann equation at a constant relaxation time, on HSE06's bands with spin–orbit coupling, as our own script fitted them to its levels and r²SCAN's", "program": "The DFT code and BoltzTraP2 26.3.1", "known_error": "In our only tests with gaps over 1 eV in r²SCAN, on three oxides and TiCoSb, whose gaps reach 2.2 eV, it fell short of all 14 measured coefficients, typically by a third. Our checks add no k-points between the lines that a note describes, so a value can occasionally be off by several times what they show, above all where many bands cross near an edge, as in a supercell."}, "notes": ["Each mass is that of one parabolic band with as many electrons and the same conductivity or Seebeck coefficient.", "While one sign of carrier conducts, the coefficient depends on how the relaxation time changes with energy, and not on its length. The second set of values has scattering in proportion to the density of states, which in doped crystals missed measurements by more, nearly always falling short, and sometimes had the wrong sign.", "The highest power factor is sought among the dopings of 10¹⁷ to 10²¹ per cm³ that give the coefficient the carriers' own sign, and leave the Fermi level within 0.5 eV of the gap.", "Doping only moves the Fermi level in the static crystal's bands, which is crude at 10²¹ per cm³. Phonon drag and polarons are left out, and whether the crystal can be so doped or so heated isn't calculated.", "The remaining notes are on the crystal's structure and ground state.", "The gap in r²SCAN is typically 20 to 30% too narrow, by our tests."], "caution": "Some of these results are doubtful; see the notes after them.", "values": {"net_doping_per_cm3": [1e+18, 1e+19, 1e+20, 1e+21], "seebeck_coefficient_microvolt_per_K": {"300 K": [-541, -342, -146, -20], "600 K": [-600, -402, -204, -40], "900 K": [-635, -436, -238, -60]}, "seebeck_coefficient_with_scattering_by_density_of_states_microvolt_per_K": {"300 K": [-540, -341, -145, -19], "600 K": [-598, -400, -202, -37], "900 K": [-632, -434, -235, -54]}, "seebeck_coefficient_by_axis_microvolt_per_K": {"a": {"300 K": [-541, -342, -146, -20], "600 K": [-600, -402, -204, -40], "900 K": [-635, -436, -238, -60]}, "c": {"300 K": [null, null, null, null], "600 K": [null, null, null, null], "900 K": [null, null, null, null]}}, "conductivity_over_relaxation_time_1e18_per_ohm_m_s": {"300 K": [0.027, 0.27, 2.7, 26], "600 K": [0.027, 0.27, 2.7, 25], "900 K": [0.027, 0.27, 2.7, 25]}, "conductivity_over_relaxation_time_by_axis_1e18_per_ohm_m_s": {"a": {"300 K": [0.041, 0.41, 4.1, 38], "600 K": [0.04, 0.4, 4.0, 38], "900 K": [0.04, 0.4, 4.0, 38]}, "c": {"300 K": [null, null, null, null], "600 K": [null, null, null, null], "900 K": [null, null, null, null]}}, "fermi_level_above_the_conduction_band_bottom_eV": {"300 K": [-0.11, -0.05, 0.03, 0.35], "600 K": [-0.26, -0.14, 0.0, 0.35], "900 K": [-0.42, -0.24, -0.04, 0.35]}, "conductivity_mass_in_electron_masses": {"300 K": [1.0, 1.0, 1.0, 1.1], "600 K": [1.0, 1.0, 1.1, 1.1], "900 K": [1.1, 1.1, 1.1, 1.1]}, "seebeck_mass_in_electron_masses": {"300 K": [1.4, 1.4, 1.3, 0.67], "600 K": [1.1, 1.1, 1.1, 0.68], "900 K": [1.0, 0.99, 0.95, 0.68]}, "highest_power_factor_over_relaxation_time_1e10_W_per_m_K2_s": {"300 K": 5.9, "600 K": 12, "900 K": 17}, "doping_at_that_power_factor_per_cm3": {"300 K": 8e+19, "600 K": 2e+20, "900 K": 2e+20}, "seebeck_coefficient_at_that_power_factor_microvolt_per_K": {"300 K": -168, "600 K": -168, "900 K": -170}, "gap_of_these_bands_eV": 3.36}, "structure": {"cell": {"a": 4.098, "c": 20.676}, "sites": [["Ba", "2a", 0, 0, 0], ["Sr", "4e", 0, 0, 0.1824], ["Sc", "4e", 0, 0, 0.3924], ["O", "4e", 0, 0, 0.2989], ["O", "8g", 0, 0.5, 0.0895]], "relaxed_in": "r²SCAN", "starting_structure": "a calculated one from the Open Quantum Materials Database"}, "ground_state": {"method": "r²SCAN", "program": "dft", "energy_above_hull_meV_per_atom": 55, "magnetic_order": "none"}, "notes_on_the_results": {"notes": ["The bands are r²SCAN's, corrected by a fit to HSE06's own levels at 47 k-points. Near the edges the fit misses a point that is left out of it by about 2 meV, on average.", "The bands have a gap of 3.36 eV, against a gap of 2.35 eV in r²SCAN with spin–orbit coupling.", "Within 0.3 eV of their bottom, the conduction bands have minima at the zone-boundary point k = (0.5, 0.5, 0) (one valley). Here k is in the reciprocal axes of the conventional cell. Valleys with a barrier of under 15 meV between them count as one. Where two bands cross, the interpolation can make the crossing look like a valley.", "The sums count the calculated bands' states within 1.2 eV of the band edges, with BoltzTraP2's limit on the Fermi function's argument (fd._FD_XMAX) set to 60. For the second set, our script finds the mean squared velocity at each energy in bins of 0.005 meV, on up to eight randomly shifted k-meshes.", "BoltzTraP2 interpolated the bands from 212 k-points that symmetry leaves distinct, and misses further points near the edges by about 1 meV. The crystal's lattice planes lie up to 10.3 Å apart, so each k-point near a band edge was put on a line of 12 across the zone, at right angles to those planes. As a check, the sums were repeated with lines of half as many, and with a Fourier series that is smoother from one line to the next, each time with other random shifts. That changes the given tables of Seebeck coefficients and conductivities by 4% or less, with a coefficient's size taken as at least 86 μV/K and at most 500. The values along an axis are null wherever it conducts under 2% as well as the best, since the fit's errors of a few meV can exceed the bands' own dispersion along it.", "The values without an axis are for grains of all orientations side by side. It can conduct under 5% as well along c as it does at best, so the coefficient there is of little use."]}, "run_times": {"this_property": ["r²SCAN+SOC single point with band energies, 2 runs (11 atoms, 64 k-points): 14 s (bands at 30 k-points) and 23 s (bands at 70 k-points) on 16 vCPUs (Intel Xeon).", "r²SCAN+SOC single point with band energies, 2 runs (11 atoms, 64 k-points): 22 s (bands at 9 k-points) and 25 s (bands at 6 k-points) on 4 vCPUs (Intel Xeon).", "Gaussian-process model of a hybrid's correction to the bands, 3 runs: 1 s each on 4 vCPUs (AMD EPYC), summing to 3 s.", "HSE06+SOC single point with band energies, 2 runs (11 atoms, 25 k-points, light settings): 69 s (bands at 18 k-points) and 87 s (bands at 23 k-points) on 16 vCPUs (Intel Xeon).", "r²SCAN+SOC single point with band energies (11 atoms, 64 k-points, bands at 129 k-points): 46 s on 16 vCPUs (Intel Xeon).", "BoltzTraP2, band interpolation and Boltzmann transport, 3 runs (11 atoms, 6 bands): from 8 s (117 irreducible k-points) to 10 s (212 irreducible k-points) on 4 vCPUs (AMD EPYC), summing to 27 s.", "BoltzTraP2, band interpolation and search for valleys (11 atoms, 6 bands, 89 irreducible k-points): 3 s on 4 vCPUs (AMD EPYC).", "Together these used 69 vCPU-minutes."]}}